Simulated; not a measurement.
{"formula": "SnS", "space_group": "Pnma", "property": "the electronic and static permittivities, Born charges and optical vibrations at Γ", "method": {"name": "the dielectric response, starting from the crystal as relaxed in BLYP", "program": "our DFT code", "run_in": "BLYP", "as_run": ["Our DFT code calculated the response to a field and the vibrations at Γ by perturbation theory in BLYP, for the relaxed crystal."], "by_quantity": ["birefringence: BLYP, of the electrons alone, at long wavelengths; in size", "refractive index: BLYP, of the electrons alone, at long wavelengths"], "in_general": "Perturbation theory gives the electronic permittivity and, except in most magnets, the Born charges. Where it can't take the ground state's functional, another stands in. Harmonic vibrations give the ions' part. Against measurements, r²SCAN's electronic permittivity was typically 5% off (HSE06's 2%), at worst 31% high or 66% low, and the top frequency 3%. Across 120 crystals, r²SCAN's static permittivity was typically 4% off below 20, and 21% above. Our DFT code gives the electrons' response and force constants. A repeat uses VASP. Our own scripts take slopes where runs give only forces or Berry phases, impose symmetry and sum rules, find the modes, and apply Gonze and Lee's formulas."}, "notes": ["Our DFT code calculated the response to a field and the vibrations at Γ by perturbation theory in BLYP, for the relaxed crystal."], "caution": "Some of these results are doubtful; see the notes after them.", "structure": {"cell": {"a": 13.112, "b": 4.058, "c": 4.925}, "sites": [["Sn", "4c", 0.1389, 0.25, 0.1691], ["S", "4c", 0.335, 0.25, 0.0237]], "relaxed_in": "BLYP", "starting_structure": "a measured one from the Crystallography Open Database"}, "values": {"electronic_permittivity": 7.04, "static_permittivity": 12.8, "refractive_index": 2.653, "birefringence": 0.472, "lowest_optical_vibration_at_Γ_in_cm⁻¹": 10, "highest_vibration_at_Γ_without_the_longitudinal_shift_in_cm⁻¹": 285, "highest_vibration_at_Γ_with_the_longitudinal_shift_in_cm⁻¹": 285}, "notes_on_the_results": {"notes": ["Electronic permittivity ε∞, with the ions held: 5.62 along a, 8.07 along b and 7.43 along c, with a mean of 7.04. Well below the gap and above the vibrations, the mean gives a refractive index of 2.653, and the birefringence is 0.472. Light that passes straight through the layers has indices of 2.725 and 2.842, which differ by 0.116.", "Born charges in e, as means over directions: Sn +2.33 (principal values +1.51, +2.53 and +2.96), S −2.33 (principal values −2.96, −2.89 and −1.15).", "Static permittivity, with the ions free and the cell held: 7.16 along a, 17.8 along b and 13.3 along c, with a mean of 12.8. For a field straight across the layers it is 7.16. Of the 5.71 that the ions add to the mean, 3.23 comes from the vibration at 164 cm⁻¹ (kinetic energy 79% S and 21% Sn), 1.22 from that at 217 cm⁻¹ (87% S and 13% Sn) and 0.64 from that at 77 cm⁻¹ (78% Sn and 22% S). The polar vibrations' mean frequency, weighted by what each adds and taken over inverse squares, is 146 cm⁻¹.", "Optical vibrations at Γ, without the longitudinal shift, run from 10 to 285 cm⁻¹, and number 21. The lowest one's kinetic energy is 79% Sn and 21% S, and the highest one's 82% S and 18% Sn. With the field that a long polar wave brings, the polar vibrations reach 284 cm⁻¹ at most, so the highest frequency is still the 285 of one that isn't polar.", "The lowest frequency is too near zero to tell whether the crystal would distort, since for such a vibration a real one under 20 cm⁻¹ can't be told from an imaginary one."], "on_the_method": {"caveats": ["The lowest frequency is too near zero to tell whether the crystal would distort, since for such a vibration a real one under 20 cm⁻¹ can't be told from an imaginary one.", "Its layers, chains or molecules are all but unbound in this functional, so its volume probably depends on where the relaxation stopped."]}}, "run_times": {"this_calculation": ["Our DFT code, BLYP DFPT Γ-point phonons, permittivity and Born charges with their ground state (8 atoms, 60 k-points, 480-point k-mesh for the field's response in a reduced basis): 89 s on 16 vCPUs (AMD EPYC)."]}}